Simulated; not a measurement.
{"formula": "Rb3RhCl7", "space_group": "P4/mbm", "property": "altermagnetism and spin splitting", "method": {"name": "r²SCAN+rVV10", "program": "dft", "known_error": "Its classing of a given order agreed with a second analysis for all 137 antiferromagnets in our tests, so it is as sure as the calculated order and structure."}, "notes": ["In the calculated order, spins are opposed in all of the Rh–Rh pairs at 6.75 Å and in none at 6.80 Å. The real crystal's pattern can be another.", "The remaining notes are on the crystal's structure and ground state.", "Without a U, the gap in r²SCAN+rVV10 of a compound with moments on an open d shell can be several times too narrow.", "r²SCAN+rVV10 can choose the wrong magnetic order, or give one to a crystal that really has none."], "caution": "The crystal's structure or ground state is in some doubt; see the notes after the results.", "structure": {"cell": {"a": 9.612, "c": 6.754}, "sites": [["Rb", "2a", 0, 0, 0], ["Rb", "4h", 0.1772, 0.6772, 0.5], ["Rh", "2d", 0, 0.5, 0], ["Cl", "2b", 0, 0, 0.5], ["Cl", "4g", 0.1723, 0.6723, 0], ["Cl", "8k", 0.3809, 0.8809, 0.2427]], "relaxed_in": "r²SCAN+rVV10", "starting_structure": "a calculated one from the Alexandria database"}, "values": {"is_altermagnet": false, "largest_spin_moment_within_a_sphere_μB": 0.56, "best_other_order_less_best_altermagnet_meV_per_magnetic_atom": -11}, "ground_state": {"method": "r²SCAN+rVV10", "program": "dft", "energy_above_hull_meV_per_atom": 44, "magnetic_order": "antiferromagnetic"}, "notes_on_the_results": {"notes": ["It isn't an altermagnet, since a translation takes one spin's atoms to the other's, which makes the two spins' bands the same at every k-point. Of the orders that were searched, the best altermagnet lies 11 meV per Rh higher. That compares the best order of each sort on the structure and k-points of the search's rougher runs, and so leaves out what each gains by relaxing.", "The remaining notes are on the crystal's structure and ground state.", "The ground state leaves out spin–orbit coupling, which is strong on Rh, and can change or remove the moments, and with them the order and any gap."]}}